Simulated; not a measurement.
{"title": "HF replacing OH on (*C)₃Si(OH), with a second HF as the proton's relay, on 4H-SiC(0001), with one OH on each top Si atom", "sort": "exchange of an end group", "process": "chemical etching, by neutral molecules or atoms in a vacuum, with no ions, light or solvent", "equation": "(*C)₃Si(OH) + HF(g) + HF(g) → (*C)₃SiF + HF(g) + H₂O(g)", "notation": "A star marks an atom that is bound to the rest of the solid, a dot a dangling bond, and (g) one molecule or atom in the gas.", "surface": "4H-SiC(0001), with one OH on each top Si atom.", "molecules": ["HF, hydrogen fluoride"], "series": [{"series": "A molecule breaks one of a surface atom's bonds (the etchant: HF; the surface: 4H-SiC(0001), with one OH on each top Si atom; the site: 1; the bond: to OH; the atom's end groups: (OH); the atom's bonds to the solid: 3)", "what_changes": "the proton's relay", "here": "HF"}, {"series": "A molecule breaks one of a surface atom's bonds (the etchant: HF; the proton's relay: HF; the atom's end groups: (OH); the atom's bonds to the solid: 3; the kind of bond: an end group's)", "what_changes": "the surface and its site", "here": "4H-SiC(0001), with one OH on each top Si atom; site 1; (*C)₃Si(OH); bond to OH"}], "method": {"slab": "The slab was cut from the bulk crystal, with 4 bilayers and an H-capped back. The lowest bilayer and its H are held. The best arrangements from annealing with the learned potential PET-MAD-S were at most 0.01 eV lower in DFT. For this record DFT relaxed all but the 36 held atoms of the slab's 132 (Si₄₈C₄₈H₂₄O₁₂), in a periodic cell of 10.65 by 10.65 Å at 120° (0.98 nm²) that is 27.5 Å high.", "dft": "Plane-wave PAW DFT, with a cutoff of 570 eV (around which the plane waves fade out), the Γ point alone, Gaussian smearing of 0.01 eV and a dipole correction. Each gas is one molecule in a box, at the same cutoff. Structures were converged on r²SCAN+rVV10's own forces, to 0.03 eV/Å unless a doubt says otherwise, by our optimiser, in which a learned potential only chooses the next point. Each energy is then a single point with a search for lower electronic states, magnetic ones included. The values in HSE06-D3(BJ), rev-vdW-DF2, RPBE and ωB97M-V are such single points on r²SCAN+rVV10's structures, and not those methods' own minima or saddles. RPBE has no dispersion term, so can put a state that dispersion binds, as it does a large adsorbed molecule, far too high.", "search": "Paths were searched with the potential PET-MAD (PET-MAD-S 1.6, learned from r²SCAN without spin), with D3(BJ) added. From 1 choice of reacting atoms it relaxed 179 poses with the bonds half made, tried to climb from 30 of them to saddles, and drove the bonds from 16 other starts, and found 17 paths, repeats included. 3 of the lowest paths were then tried in DFT. The record gives one that runs downhill from the gas if there is one, and otherwise the lowest, preferring those without side reactions. Each saddle has a negative curvature in DFT, and was followed down on both sides. A lower path, or another reaction altogether, may exist. Any barrier between the gas and the path's start wasn't searched for in DFT. Beside those counts, a second search from 40 new starts, with another learned potential, offered DFT no further path. The lowest product was also sought by a second search, from new starts. Adsorbed forms were then sought again, by 236 relaxations on PET-MAD, this time also keeping those in which a proton passes to a base. DFT relaxed none of the new forms.", "clusters": "A value “on a cluster” is the slab's in ωB97M-V, plus the named method's less ωB97M-V's on C3H12F2OSi, which is cut from each structure around the reacting atoms, with H on its 9 cut bonds. A gas is its own cluster. Those runs are the DFT code's, all-electron and scalar-relativistic, with the functionals in x2c-TZVPPall with added diffuse functions, and with no counterpoise correction. CCSD(T) is on restricted Hartree–Fock orbitals, with a frozen core and frozen natural orbitals, in x2c-TZVPPall, and MP2 adds the step to x2c-QZVPPall with diffuse functions, without extrapolating. Whatever the cluster leaves out, such as most of a molecule's binding by dispersion, stays the hybrid's. As a test of the cut, the change from r²SCAN+rVV10 to ωB97M-V in the barrier differs by 0.00 eV between cluster and slab, or 0% of that value.", "zero_point_terms": "They are harmonic, from the vibrations of 10 atoms at and around the reacting bonds, with all the others held.", "warnings": "The optimiser's points go through the program's interface for dynamics, which can warn of a trajectory's energy whenever the search jumps to an unrelated structure. A real change of electronic state at a given structure shows against its single point, and is then listed as a doubt."}, "known_errors": ["Where 17 saddles from the same search were set against experiments, mostly for small molecules on silicon and metals, r²SCAN+rVV10's energy from the gas was off by 0.38 eV on average (70% of their mean size), and too low in 16. Against seven measured activation energies of eliminations from silanes, halodisilanes and germanes in the gas, r²SCAN+rVV10 with zero-point terms was off by 0.18 eV on average (8%), and missed our mark on the changes between like reactions (0.28 eV off, or about 100% of their mean size). On those molecules ωB97M-V (7%) and CCSD(T) (5%) met our marks. The highest step of one atom's removal didn't predict the measured activation energies of eight whole etches of Si and SiO₂, and missed our mark. Three of those, all by halogens or their atoms, had a stage for which no path to a stable product was found, and the other five were off by 0.8 eV on average (about 80%).", "In a random 44 steps with a whole barrier, a harder search from another seed moved that by a mean 0.04 eV (3%), and lowered no highest saddle by over 0.05 eV, but in two it found only a barrier 0.3 or 0.5 eV (5 or 48%) higher. Of eight with a partial or stray path, it lowered one by 1.05 eV (75% of those barriers' mean). Of 11 with no barrier, it gave a saddle in one. ", "Energies are electronic ones, extrapolated to no smearing, with no zero-point, thermal or entropy terms and no spin–orbit coupling. They hold for this slab and coverage, and the slab's size wasn't varied for this case.", "A lower adsorbed form may still lie nearby. "], "doubts": ["The full, ordered layer is an idealised ending. It ends on a hexagonally stacked bilayer, which is one of this polytype's two sorts of terrace."], "reacting_bonds": {"mechanism_searched": "The reacting Si atom gains F, and the O atom from which it parts gains H. The proton goes by way of a second HF, which takes it and gives up one of its own.", "site_and_mechanism": "by a relay", "bonds_to_form": ["Si85–F133", "F135–H134", "O109–H136"], "bonds_to_break": ["F133–H134", "F135–H136", "Si85–O109"]}, "outcome": "Two saddles were found on the path.", "values": [{"quantity": "barrier", "definition": "The energy of saddle 1 less that of the adsorbed complex. It's the path's largest rise from a minimum to a later saddle. The path itself starts 0.16 eV above the latter, and no barrier between those two was calculated.", "eV": {"r²SCAN+rVV10": 1.9, "CCSD(T) on a cluster": 2.15, "HSE06-D3(BJ)": 2.0, "rev-vdW-DF2": 1.85, "RPBE": 2.31, "ωB97M-V": 2.03}, "agreement": "The slab's 4 methods with dispersion span 0.18 eV, or 9% of r²SCAN+rVV10's value.", "zero_point_term_to_add_eV": {"r²SCAN+rVV10": -0.02}}, {"quantity": "saddle's energy from the gas", "definition": "The energy of saddle 1 less that of the reactants apart. It's negative where the saddle lies below the gas's level.", "eV": {"r²SCAN+rVV10": 0.8, "CCSD(T) on a cluster": 1.22, "HSE06-D3(BJ)": 1.05, "rev-vdW-DF2": 0.9, "RPBE": 1.91, "ωB97M-V": 1.06}, "agreement": "The slab's 4 methods with dispersion agree on the sign, and span 0.26 eV, or 32% of r²SCAN+rVV10's value. RPBE, without dispersion, has the same sign as r²SCAN+rVV10.", "zero_point_term_to_add_eV": {"r²SCAN+rVV10": 0.14}}, {"quantity": "reverse barrier", "definition": "The energy of saddle 1 less that of the path's end. It's the largest such rise on the way back from the path's end.", "eV": {"r²SCAN+rVV10": 2.08, "CCSD(T) on a cluster": 2.25, "HSE06-D3(BJ)": 2.16, "rev-vdW-DF2": 2.05, "RPBE": 2.55, "ωB97M-V": 2.13}, "agreement": "The slab's 4 methods with dispersion span 0.11 eV, or 5% of r²SCAN+rVV10's value.", "zero_point_term_to_add_eV": {"r²SCAN+rVV10": -0.06}}, {"quantity": "adsorption energy", "definition": "The energy of the adsorbed complex less that of the reactants apart. It's negative where the gas binds, before it reacts. Only places near the reacting sites were searched.", "eV": {"r²SCAN+rVV10": -1.1, "CCSD(T) on a cluster": -0.93, "HSE06-D3(BJ)": -0.95, "rev-vdW-DF2": -0.95, "RPBE": -0.4, "ωB97M-V": -0.97}, "agreement": "The slab's 4 methods with dispersion agree on the sign, and span 0.15 eV, or 14% of r²SCAN+rVV10's value. RPBE, without dispersion, has the same sign as r²SCAN+rVV10.", "zero_point_term_to_add_eV": {"r²SCAN+rVV10": 0.15}}, {"quantity": "reaction energy", "definition": "The energy of the products apart less that of the reactants apart. It's negative where the step releases energy. The surface after was relaxed from this path's end, and may not be in its lowest form.", "eV": {"r²SCAN+rVV10": -0.18, "CCSD(T) on a cluster": -0.13, "HSE06-D3(BJ)": -0.11, "rev-vdW-DF2": -0.14, "RPBE": -0.3, "ωB97M-V": -0.14}, "agreement": "The slab's 4 methods with dispersion agree on the sign, and span 0.07 eV, or 39% of r²SCAN+rVV10's value. RPBE, without dispersion, has the same sign as r²SCAN+rVV10.", "zero_point_term_to_add_eV": {"r²SCAN+rVV10": 0.0}}, {"quantity": "reaction energy before anything leaves", "definition": "The energy of the path's end less that of the reactants apart.", "eV": {"r²SCAN+rVV10": -1.28, "CCSD(T) on a cluster": -1.04, "HSE06-D3(BJ)": -1.12, "rev-vdW-DF2": -1.15, "RPBE": -0.63, "ωB97M-V": -1.07}, "agreement": "The slab's 4 methods with dispersion agree on the sign, and span 0.21 eV, or 16% of r²SCAN+rVV10's value. RPBE, without dispersion, has the same sign as r²SCAN+rVV10.", "zero_point_term_to_add_eV": {"r²SCAN+rVV10": 0.2}}, {"quantity": "desorption energy of what leaves", "definition": "The energy of the products apart less that of the path's end. It includes the surface's relaxation afterwards, and no barrier to it was searched for.", "eV": {"r²SCAN+rVV10": 1.1, "CCSD(T) on a cluster": 0.91, "HSE06-D3(BJ)": 1.0, "rev-vdW-DF2": 1.01, "RPBE": 0.34, "ωB97M-V": 0.93}, "agreement": "The slab's 4 methods with dispersion agree on the sign, and span 0.17 eV, or 15% of r²SCAN+rVV10's value. RPBE, without dispersion, has the same sign as r²SCAN+rVV10.", "zero_point_term_to_add_eV": {"r²SCAN+rVV10": -0.2}}], "rate_constants": {"about": "log₁₀ of rates in s⁻¹ over one saddle at one site, by harmonic transition-state theory. Each takes its method's energies, and r²SCAN+rVV10's quantum vibrations of the atoms that the zero-point terms cover, with those under 50 cm⁻¹ raised to that. The spread is that of the methods with dispersion. It isn't the whole error, since tunnelling, other paths, anharmonic motion and the other atoms' entropy are left out. None is given where a barrier is too low for the theory, or from a molecule that the method binds by under 3kT. They haven't been checked against measurements, and aren't rates of growth or etching.", "tables": [{"of": "From the adsorbed complex over saddle 1. The molecule can desorb instead, so this doesn't rank gases by how readily they react.", "rates": [{"celsius": 25, "log10_per_second": {"r²SCAN+rVV10": -20.2, "CCSD(T) on a cluster": -24.4, "HSE06-D3(BJ)": -21.8, "rev-vdW-DF2": -19.3, "RPBE": -27.1, "ωB97M-V": -22.3}, "spread_in_decades": 5.1}, {"celsius": 250, "log10_per_second": {"r²SCAN+rVV10": -6.7, "CCSD(T) on a cluster": -9.1, "HSE06-D3(BJ)": -7.6, "rev-vdW-DF2": -6.2, "RPBE": -10.6, "ωB97M-V": -7.9}, "spread_in_decades": 2.9}, {"celsius": 600, "log10_per_second": {"r²SCAN+rVV10": 0.4, "CCSD(T) on a cluster": -1.1, "HSE06-D3(BJ)": -0.2, "rev-vdW-DF2": 0.7, "RPBE": -2.0, "ωB97M-V": -0.3}, "spread_in_decades": 1.8}]}, {"of": "Backwards from the path's end over saddle 1. The molecule can desorb instead, so this doesn't rank gases by how readily they react.", "rates": [{"celsius": 25, "log10_per_second": {"r²SCAN+rVV10": -22.2, "CCSD(T) on a cluster": -25.2, "HSE06-D3(BJ)": -23.6, "rev-vdW-DF2": -21.6, "RPBE": -30.1, "ωB97M-V": -23.1}, "spread_in_decades": 3.6}, {"celsius": 250, "log10_per_second": {"r²SCAN+rVV10": -7.8, "CCSD(T) on a cluster": -9.4, "HSE06-D3(BJ)": -8.6, "rev-vdW-DF2": -7.4, "RPBE": -12.2, "ωB97M-V": -8.3}, "spread_in_decades": 2.0}, {"celsius": 600, "log10_per_second": {"r²SCAN+rVV10": -0.1, "CCSD(T) on a cluster": -1.1, "HSE06-D3(BJ)": -0.6, "rev-vdW-DF2": 0.1, "RPBE": null, "ωB97M-V": -0.4}, "spread_in_decades": 1.2}]}]}, "notes": ["A separate search over sites and conformers found no product of this equation alone that lies more than 0.05 eV below this path's."], "states": {"about": "All of these are r²SCAN+rVV10's, unless a key names another method. An atom's number is its place in the cell, and a bonded neighbour is any atom within about 1.3 times the sum of the covalent radii, which at a saddle can be a mere contact. Energies count from the surface before the step, with any arriving gas far away. An imaginary wavenumber is from DFT's curvature along a direction that the optimiser's model gave, so its size is a lower limit. Stiff vibrations are the harmonic ones above 1300 cm⁻¹, of the atoms around the reacting bonds alone. A slab's gap and edges are those of the whole thin slab at its k-points, surface states and underside included, so they aren't the material's own. Where a molecule has no bound empty level, its LUMO is a state of its box. The dipole is the whole cell's, and is positive where its positive end is on top.", "in_order": [{"state": "the surface before the step", "is": "a minimum", "lengths_Å": {"Si85–O109": 1.65}, "stiff_vibrations_per_cm": [3681], "bonded_neighbours_Å": {"Si85": "O109 1.65, C73 1.87, C83 1.88, C82 1.88", "O109": "H110 0.97, Si85 1.65"}, "bader_charges_e": {"Si85": 3.03, "O109": -1.46}, "gap_eV": {"r²SCAN+rVV10": 2.78, "HSE06-D3(BJ)": 3.37}, "band_edges_from_the_vacuum_eV": {"r²SCAN+rVV10": {"highest_filled": -5.79, "lowest_empty": -3.0}, "HSE06-D3(BJ)": {"highest_filled": -6.28, "lowest_empty": -2.91}}, "dipole_e_Å": -0.86}, {"state": "the first arriving gas", "is": "a molecule of HF", "lengths_Å": {"F133–H134": 0.92}, "stiff_vibrations_per_cm": [4095], "bonded_neighbours_Å": {"F133": "H134 0.92", "H134": "F133 0.92"}, "bader_charges_e": {"F133": -0.72, "H134": 0.72}, "homo_lumo_gap_eV": {"r²SCAN+rVV10": 9.73, "HSE06-D3(BJ)": 10.74}}, {"state": "the second arriving gas", "is": "a molecule of HF", "lengths_Å": {"F135–H136": 0.92}, "stiff_vibrations_per_cm": [4095], "bonded_neighbours_Å": {"F135": "H136 0.92", "H136": "F135 0.92"}, "bader_charges_e": {"F135": -0.72, "H136": 0.72}, "homo_lumo_gap_eV": {"r²SCAN+rVV10": 9.73, "HSE06-D3(BJ)": 10.74}}, {"state": "the adsorbed complex", "is": "a minimum off the path, the lowest that was found with the gas whole, which may lie at another site", "energy_eV": -1.1, "lengths_Å": {"F135–H134": 1.6, "F133–H134": 0.95, "F135–H136": 0.98, "H136–O127": 1.5, "F133–H116": 1.73}, "stiff_vibrations_per_cm": [2935, 3509, 3747], "bonded_neighbours_Å": {"H116": "O115 0.98", "O127": "H128 0.98, Si94 1.67", "F133": "H134 0.95", "H134": "F133 0.95", "F135": "H136 0.98", "H136": "F135 0.98"}, "bader_charges_e": {"H116": 0.67, "O127": -1.46, "F133": -0.77, "H134": 0.76, "F135": -0.78, "H136": 0.74, "sum over the atoms from the gas": -0.05}, "gap_eV": {"r²SCAN+rVV10": 2.78, "HSE06-D3(BJ)": 3.37}, "dipole_e_Å": -1.17}, {"state": "the path's start", "is": "a minimum", "energy_eV": -0.94, "lengths_Å": {"Si85–F133": 4.77, "F135–H134": 1.52, "O109–H136": 1.54, "F133–H134": 0.96, "F135–H136": 0.98, "Si85–O109": 1.67}}, {"state": "saddle 1", "is": "a saddle", "energy_eV": 0.8, "lengths_Å": {"Si85–F133": 2.63, "F135–H134": 1.02, "O109–H136": 1.02, "F133–H134": 1.31, "F135–H136": 1.46, "Si85–O109": 1.73}, "angles_deg": {"H134–F133–Si85": 110, "O109–Si85–F133": 61, "F133–H134–F135": 155, "H136–F135–H134": 77, "F135–H136–O109": 170, "Si85–O109–H136": 130}, "imaginary_wavenumber_per_cm": 134, "stiff_vibrations_per_cm": [1327, 1727, 2229, 2779, 2857], "bonded_neighbours_Å": {"Si85": "O109 1.73, C82 1.88, C73 1.88, C83 1.89", "O109": "H110 1.01, H136 1.02, Si85 1.73", "F133": "none", "H134": "F135 1.02", "F135": "H134 1.02", "H136": "O109 1.02"}, "bader_charges_e": {"Si85": 3.0, "O109": -1.44, "F133": -0.8, "H134": 0.74, "F135": -0.76, "H136": 0.7}, "gap_eV": {"r²SCAN+rVV10": 2.77, "HSE06-D3(BJ)": 3.36}, "dipole_e_Å": -1.16}, {"state": "intermediate 1", "is": "a minimum", "energy_eV": 0.01, "lengths_Å": {"Si85–F133": 1.82, "F135–H134": 0.99, "O109–H136": 1.0, "F133–H134": 2.17, "F135–H136": 1.62, "Si85–O109": 1.81}, "other_bonds_since_the_reactants": "Si88–F133 formed"}, {"state": "saddle 2", "is": "a saddle", "energy_eV": 0.21, "lengths_Å": {"Si85–F133": 1.69, "F135–H134": 0.96, "O109–H136": 0.98, "F133–H134": 2.17, "F135–H136": 1.77, "Si85–O109": 2.17}, "angles_deg": {"H134–F133–Si85": 130, "O109–Si85–F133": 69, "F133–H134–F135": 103, "H136–F135–H134": 97, "F135–H136–O109": 173, "Si85–O109–H136": 107}, "imaginary_wavenumber_per_cm": 140, "stiff_vibrations_per_cm": [1655, 3034, 3166, 3487], "bonded_neighbours_Å": {"Si85": "F133 1.69, C82 1.89, C73 1.91, C83 1.95, O109 2.17", "O109": "H136 0.98, H110 1.00, Si85 2.17", "F133": "Si85 1.69", "H134": "F135 0.96", "F135": "H134 0.96", "H136": "O109 0.98"}, "bader_charges_e": {"Si85": 2.99, "O109": -1.32, "F133": -0.89, "H134": 0.74, "F135": -0.77, "H136": 0.66}, "gap_eV": {"r²SCAN+rVV10": 2.76, "HSE06-D3(BJ)": 3.35}, "dipole_e_Å": -0.99}, {"state": "the path's end", "is": "a minimum", "energy_eV": -1.28, "lengths_Å": {"Si85–F133": 1.61, "F135–H134": 0.97, "O109–H136": 0.96, "F133–H134": 2.58, "F135–H136": 2.98, "Si85–O109": 4.12}, "stiff_vibrations_per_cm": [1649, 3141, 3573, 3820], "bonded_neighbours_Å": {"Si85": "F133 1.61, C83 1.86, C73 1.86, C82 1.87", "O109": "H136 0.96, H110 0.97", "F133": "Si85 1.61", "H134": "F135 0.97", "F135": "H134 0.97", "H136": "O109 0.96"}, "bader_charges_e": {"Si85": 3.04, "O109": -1.19, "F133": -0.88, "H134": 0.74, "F135": -0.77, "H136": 0.59}, "gap_eV": {"r²SCAN+rVV10": 2.78, "HSE06-D3(BJ)": 3.37}, "dipole_e_Å": -1.21}, {"state": "the surface after the step", "is": "a minimum", "lengths_Å": {"Si85–F133": 1.61}, "bonded_neighbours_Å": {"Si85": "F133 1.61, C73 1.87, C83 1.87, C82 1.87", "F133": "Si85 1.61"}, "bader_charges_e": {"Si85": 3.04, "F133": -0.88}, "gap_eV": {"r²SCAN+rVV10": 2.78, "HSE06-D3(BJ)": 3.37}, "band_edges_from_the_vacuum_eV": {"r²SCAN+rVV10": {"highest_filled": -5.9, "lowest_empty": -3.12}, "HSE06-D3(BJ)": {"highest_filled": -6.4, "lowest_empty": -3.03}}, "dipole_e_Å": -0.92}, {"state": "the first leaving gas", "is": "a molecule of HF", "lengths_Å": {"F135–H134": 0.92}, "stiff_vibrations_per_cm": [4092], "bonded_neighbours_Å": {"H134": "F135 0.92", "F135": "H134 0.92"}, "bader_charges_e": {"H134": 0.72, "F135": -0.72}, "homo_lumo_gap_eV": {"r²SCAN+rVV10": 9.74, "HSE06-D3(BJ)": 10.74}}, {"state": "the second leaving gas", "is": "a molecule of H₂O", "lengths_Å": {"O109–H136": 0.96}, "stiff_vibrations_per_cm": [1642, 3810, 3913], "bonded_neighbours_Å": {"O109": "H136 0.96, H110 0.96", "H136": "O109 0.96"}, "bader_charges_e": {"O109": -1.14, "H136": 0.57}, "homo_lumo_gap_eV": {"r²SCAN+rVV10": 7.22, "HSE06-D3(BJ)": 7.97}}]}, "structures": {"about": "Positions in Å of the reacting groups and the atoms that hold them, with the vacuum along +z. The minima and saddles are r²SCAN+rVV10's. The slab is periodic in its plane, so two bonded atoms may be printed a cell apart.", "the path's start": "C73 -0.88 4.62 14.68; C82 -3.55 3.07 14.68; C83 -3.55 6.15 14.64; Si85 -2.67 4.61 15.26; O109 -2.69 4.67 16.93; H110 -2.75 5.59 17.25; F133 -0.97 2.49 19.17; H134 -1.88 2.79 19.17; F135 -3.26 3.38 18.98; H136 -3.18 3.81 18.11", "saddle 1": "C73 -0.88 4.61 14.75; C82 -3.53 3.06 14.77; C83 -3.56 6.16 14.63; Si85 -2.67 4.64 15.33; O109 -2.93 5.17 16.96; H110 -3.00 6.17 17.10; F133 -1.76 3.16 17.30; H134 -2.53 3.26 18.34; F135 -3.18 3.74 18.96; H136 -3.13 4.62 17.80", "saddle 2": "C73 -0.87 4.64 14.67; C82 -3.57 3.06 14.69; C83 -3.54 6.11 14.74; Si85 -2.63 4.53 15.41; O109 -3.34 5.19 17.35; H110 -4.29 5.50 17.41; F133 -1.94 3.60 16.65; H134 -2.90 2.35 18.14; F135 -3.00 2.94 18.89; H136 -3.23 4.43 17.96", "the path's end": "C73 -0.88 4.62 14.66; C82 -3.55 3.07 14.66; C83 -3.55 6.14 14.69; Si85 -2.65 4.60 15.23; O109 -3.53 6.31 18.87; H110 -4.28 6.03 18.32; F133 -2.60 4.57 16.83; H134 -2.18 2.35 18.07; F135 -1.69 2.85 18.73; H136 -2.99 5.52 18.97"}, "run_times": ["search for the step's paths with the learned potential PET-MAD and D3(BJ) (136 atoms): 8,797 s on 16 vCPUs (AMD EPYC).", "starts for a second search with the learned potential PET-MAD and D3(BJ) (136 atoms): 529 s on 8 vCPUs (AMD EPYC).", "searches for saddles and their ends with a learned potential, and not DFT (136 atoms): 78 s on one shared H100.", "r²SCAN+rVV10 relaxation, with the learned potential PET-MAD choosing the steps, 13 runs (131 to 136 atoms): 36 to 141 s each on 16 vCPUs (AMD EPYC, Intel Xeon, Intel Xeon 6975P-C).", "r²SCAN+rVV10 single point, with a search for lower electronic states, 18 runs (131 to 136 atoms): 40 to 156 s each on 16 vCPUs (AMD EPYC, Intel Xeon).", "r²SCAN+rVV10 relaxation of a molecule in the DFT code, with the learned potential PET-MAD choosing the steps, 3 runs (2 to 3 atoms): 11 to 34 s each on 8 vCPUs (AMD EPYC, Intel Xeon).", "r²SCAN+rVV10 single point of a molecule in the DFT code, with a search for lower electronic states, 3 runs (2 to 3 atoms): 13 to 17 s each on 8 vCPUs (AMD EPYC).", "r²SCAN+rVV10 search for saddles and their ends in the DFT code, with the learned potential PET-MAD choosing the steps (136 atoms): 955 s on 16 vCPUs (Intel Xeon).", "search for the lowest product with the learned potential PET-MAD and D3(BJ), 2 runs (134 to 136 atoms): 383 to 391 s each on 16 vCPUs (AMD EPYC).", "first guesses at the step's saddles with the learned potential PET-MAD and D3(BJ) (134 atoms): 338 s on 16 vCPUs (AMD EPYC).", "relaxations with a learned potential, and not DFT (131 atoms): 21 s on one shared H100.", "checks of the proposed structures with the learned potential PET-MAD and D3(BJ) (134 atoms): 28 s on 8 vCPUs (Intel Xeon).", "rev-vdW-DF2 single point of a molecule in the DFT code, with a search for lower electronic states, 3 runs (2 to 3 atoms): 9 to 11 s each on 8 vCPUs (AMD EPYC).", "RPBE single point of a molecule in the DFT code, with a search for lower electronic states, 3 runs (2 to 3 atoms): 5 to 14 s each on 8 vCPUs (AMD EPYC, Intel Xeon).", "HSE06-D3(BJ) single point of a molecule in the DFT code, with a search for lower electronic states, 3 runs (2 to 3 atoms): 10 to 12 s each on 8 vCPUs (AMD EPYC).", "ωB97M-V single point of a molecule in the DFT code, with a search for lower electronic states, 3 runs (2 to 3 atoms): 29 to 85 s each on 8 vCPUs (AMD EPYC, Intel Xeon).", "rev-vdW-DF2 single point, with a search for lower electronic states (132 atoms): 34 s on 16 vCPUs (AMD EPYC).", "RPBE single point, with a search for lower electronic states (132 atoms): 21 s on 16 vCPUs (AMD EPYC).", "HSE06-D3(BJ) single point, with a search for lower electronic states (132 atoms): 101 s on 16 vCPUs (AMD EPYC 9R45).", "ωB97M-V single point, with a search for lower electronic states (132 atoms): 534 s on 16 vCPUs (Intel Xeon).", "rev-vdW-DF2 single points on 5 structures in the DFT code, with a search for lower electronic states (136 atoms): 254 s on 16 vCPUs (Intel Xeon).", "RPBE single points on 5 structures in the DFT code, with a search for lower electronic states (136 atoms): 344 s on 16 vCPUs (Intel Xeon).", "HSE06-D3(BJ) single points on 5 structures in the DFT code, with a search for lower electronic states (136 atoms): 608 s on 16 vCPUs (AMD EPYC 9R45).", "ωB97M-V single points on 5 structures in the DFT code, with a search for lower electronic states (136 atoms): 2,692 s on 16 vCPUs (Intel Xeon).", "r²SCAN+rVV10 force constants by finite differences in the DFT code, 6 runs (131 to 136 atoms): 210 to 589 s each on 16 vCPUs (AMD EPYC, Intel Xeon).", "r²SCAN+rVV10 force constants by finite differences in the DFT code, 3 runs (2 to 3 atoms): 25 to 35 s each on 8 vCPUs (AMD EPYC).", "search for adsorbed complexes with the learned potential PET-MAD and D3(BJ), 2 runs (136 atoms): 720 to 1,353 s each on 16 vCPUs (AMD EPYC).", "single points of a molecule or a capped cluster in HSE06-D3(BJ), ωB97M-V, r²SCAN+rVV10, in a triple-zeta basis, in the DFT code, 9 runs (2 to 19 atoms): 3 to 42 s each on 8 vCPUs (AMD EPYC, Intel Xeon).", "CCSD(T) of a molecule or a capped cluster in a triple-zeta basis, with MP2 in a quadruple-zeta one, in the DFT code, 5 runs (2 to 15 atoms): 4 to 139 s each on 8 vCPUs (AMD EPYC, Intel Xeon).", "CCSD(T) of a molecule or a capped cluster in a triple-zeta basis, with MP2 in a quadruple-zeta one, in the DFT code, 4 runs (19 atoms): 43 to 160 s each on 16 vCPUs (AMD EPYC, Intel Xeon)."]}